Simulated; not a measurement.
{"formula": "Au4GaGe", "space_group": "P4/mmm", "property": "orbital make-up of the electronic states", "method": {"name": "r²SCAN, with Löwdin's projections of the states", "program": "our DFT code", "known_error": "In our tests on 61 crystals, our DFT code and VASP agreed within 0.05 eV on a centre and 1 point on a share nine times in ten, but another choice of orbitals often changes a share by 10 to 60% of itself, and typically moves a centre by 0.1 eV, or by 0.3 for an early metal's d and 0.7 for a metal's p."}, "notes": ["Our DFT code projects the states on free atoms' orbitals, made orthogonal by Löwdin's method, and our own script averages over energy, so counts and shares are approximate.", "A shell's centre is the mean energy of the middle 80% of its filled states, over all its element's atoms, and its marks are the means around their 10% and 90% points. Its count includes its share of the bonds, so a formally empty shell has one too.", "Energies are from the Fermi level, and states are counted down to −12 eV, or −17 for Ga 4s, Ga 4p, Ge 4s and Ge 4p. A shell may have gaps between its marks, so its centre is a mean and needn't be a level. Weight in a distant band can pull a mark far out, and the centre too.", "Densities of states are of both spins, and are converged to about 5%, except beside narrow peaks and in dips. Those at the Fermi level are averaged over about 0.1 eV, so beside a steep edge they take in its tail.", "The rest of the states lies in shells that aren't named, such as most elements' outer s, or in no orbital, as between the atoms. Most metals' empty p shells aren't projected on, so their neighbours' counts and shares take in part of that weight.", "These states are calculated without spin–orbit coupling, which would split Au 5d."], "values": {"filled_shells": {"Au 5d": {"electrons_per_atom": 9.6, "centre_eV": -4.75, "lower_mark_eV": -6.3, "upper_mark_eV": -3.1}, "Ga 4s": {"electrons_per_atom": 1.3, "centre_eV": -7.38, "lower_mark_eV": -9.2, "upper_mark_eV": -1.5}, "Ga 4p": {"electrons_per_atom": 2.5, "centre_eV": -4.04, "lower_mark_eV": -6.9, "upper_mark_eV": -0.5}, "Ge 4s": {"electrons_per_atom": 1.7, "centre_eV": -8.93, "lower_mark_eV": -11.0, "upper_mark_eV": -1.6}, "Ge 4p": {"electrons_per_atom": 3.0, "centre_eV": -4.23, "lower_mark_eV": -6.9, "upper_mark_eV": -0.6}}, "states_at_the_fermi_level_per_eV_per_atom": 0.34, "mean_states_per_eV_per_atom_in_ranges_from_the_fermi_level": {"−1.5 to 0 eV": 0.39, "−0.3 to 0 eV": 0.37, "0 to 0.3 eV": 0.34, "0 to 1.5 eV": 0.32}, "shares_at_the_fermi_level_percent": {"Au 5d": 24, "Ge 4p": 24, "Ga 4p": 20, "Ga 4s": 6, "Ge 4s": 5, "the rest": 21}, "states_at_the_fermi_level_per_eV_per_atom_of_its_element": {"Au 5d": 0.12, "Ga 4s": 0.12, "Ga 4p": 0.42, "Ge 4s": 0.11, "Ge 4p": 0.49}}, "structure": {"cell": {"a": 4.297, "c": 6.186}, "sites": [["Au", "4i", 0, 0.5, 0.2462], ["Ga", "1a", 0, 0, 0], ["Ge", "1d", 0.5, 0.5, 0.5]], "relaxed_in": "r²SCAN", "starting_structure": "a calculated one from the Alexandria database"}, "ground_state": {"method": "r²SCAN", "program": "our DFT code", "energy_above_hull_meV_per_atom": 92, "magnetic_order": "none"}, "notes_on_the_results": {"notes": ["Within 1.5 eV of the Fermi level the density of states, per eV and atom and averaged over about 0.1 eV, is highest (0.43) at −0.80 eV. Within 1.5 eV of the Fermi level it is lowest (0.29) at +1.45 eV."]}, "run_times": {"this_property": ["Our DFT code, r²SCAN single point with density of states (6 atoms, 384 k-points, 2,475-point k-mesh for the density of states): 26 s on 4 vCPUs (AMD EPYC)."]}}